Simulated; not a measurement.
{"material": "ZnO with uncompensated vacancies on 4.17% of the O sites, stress-free", "series": ["ZnO with n uncompensated anion vacancies, in a cell of 48 formula units, stress-free: the number n changes"], "method": "Plane-wave PAW DFT in our DFT code, with static nuclei, in a neutral periodic cell of 48 formula units, Zn48O46. Structures were searched with the learned potential PET-MAD, which also proposed the steps, and relaxed on r²SCAN+rVV10's forces at the k-point (¼, ¼, ¼). Values in r²SCAN, PBEsol and LDA are each relaxed again in that functional, on its own lattice, and HSE06's are single points on the r²SCAN+rVV10 structures. Energies, gaps and charges are taken on four k-points that include Γ, after a search for lower electronic states, which also tries spin in the main method, and in the others if the gap is narrow. A gap is between the last filled and the first empty level there, a defect's included. The smooth cutoff is centred at 570 eV, or 510 eV in HSE06. The cell's size and c/a are free, and it keeps its hexagonal or cubic shape. Coordinations are Hoppe's effective ones, with their weighted bond lengths. Uncompensated vacancies were put in one at a time, and r²SCAN+rVV10 tried each on every distinct site of each stress-free phase. The layered structure is the wurtzite's own cell, relaxed with each column's mean buckling held at zero, so it needn't be a minimum. Two cells' levels are lined up by the mean electrostatic potential at their O atoms. There is no vibrational, surface or interface energy.", "known_errors": ["The checks against measurements give mean differences, for r²SCAN+rVV10 unless another method is named. Our marks were set beforehand. A value's is in brackets, and changes between compositions or stresses have to be within 50% of their size, with 80% going the right way.", "The lattice constant a, against AlScN and GaScN films: 0.8% off on 13 values (mark 1%); the changes are 31% off; 9 of 9 go the right way. This met our marks.", "The ratio c/a, against AlScN, AlBN, GaScN and ZnMgO films: 0.9% off on 20 values (mark 1.5%); the changes are 33% off; 12 of 12 go the right way. This met our marks.", "The HSE06 gap, against AlScN, AlBN, AlYN and ZnMgO films: 12% off on 13 values (mark 10%); the changes are 39% off; 7 of 8 go the right way. This missed our marks.", "The dopant's share past which rock salt is lower than wurtzite, against where it first appears in films: 33% off on 4 values (mark 25%). This missed our marks. It's 49% against 35 to 40% in AlScN, 37% against 58% in ZnMgO, and 19% against 30% in AlCrN.", "Other dopants weren't checked, nor the effects of vacancies or strain.", "VASP's r²SCAN+rVV10 differs by 1% on 7 energies (of 339 meV per formula unit on average).", "In undoped crystals, on 33 energies (of 350 meV per formula unit on average), the differences from the RPA are 3% for r²SCAN+rVV10, 5% for r²SCAN, 9% for PBEsol, 6% for LDA and 4% for HSE06.", "A doped cell's stress-free phases are searched twice, the second time harder. So a lower form may remain.", "Another quasi-random arrangement of the dopants changed 36 energies between phases by 5% on average, and 27 meV per formula unit at most."], "energy_over_the_wurtzite_phase_meV_per_formula_unit": {"layered hexagonal (held flat)": {"r²SCAN+rVV10": 120.7, "r²SCAN": 127.5, "PBEsol": 128.9, "LDA": 133.5, "HSE06": 138.0, "methods_agree_on_the_sign": "yes"}, "rock salt": {"r²SCAN+rVV10": 182.2, "r²SCAN": 231.2, "PBEsol": 242.1, "LDA": 239.6, "HSE06": 279.6, "methods_agree_on_the_sign": "yes"}, "zinc blende": {"r²SCAN+rVV10": 17.9, "r²SCAN": 18.0, "PBEsol": 14.0, "LDA": 13.6, "HSE06": 21.9, "methods_agree_on_the_sign": "yes"}}, "lowest_of_these": {"r²SCAN+rVV10": "wurtzite", "r²SCAN": "wurtzite", "PBEsol": "wurtzite", "LDA": "wurtzite", "HSE06": "wurtzite"}, "changes": {"from": "ZnO, stress-free", "the layered hexagonal (held flat) phase's energy over the wurtzite phase's, in meV per formula unit": {"r²SCAN+rVV10": 13.1, "r²SCAN": 8.7, "PBEsol": 7.2, "LDA": 9.1, "HSE06": 6.8, "methods_agree_on_the_sign": "yes"}, "the rock salt phase's energy over the wurtzite phase's, in meV per formula unit": {"r²SCAN+rVV10": 30.5, "r²SCAN": 25.3, "PBEsol": 17.9, "LDA": 22.9, "HSE06": 16.2, "methods_agree_on_the_sign": "yes"}, "the zinc blende phase's energy over the wurtzite phase's, in meV per formula unit": {"r²SCAN+rVV10": 0.5, "r²SCAN": 0.0, "PBEsol": 0.0, "LDA": 0.4, "HSE06": -1.0, "methods_agree_on_the_sign": "too close to tell"}, "the wurtzite phase's gap, in eV": {"r²SCAN+rVV10": 0.75, "r²SCAN": 0.68, "PBEsol": 0.84, "LDA": 0.82, "HSE06": 0.21, "methods_agree_on_the_sign": "yes"}, "the wurtzite phase's last filled and first empty levels, in eV": {"HSE06": [0.46, 0.67]}}, "phases": {"wurtzite": {"search": "The last vacancy had 30 distinct sites, and r²SCAN+rVV10 refined 6.", "r²SCAN+rVV10": {"a_A": 3.206, "c_A": 5.151, "c_over_a": 1.607, "mean_u": 0.383, "least_and_most_buckling_of_a_column_A": [0.6, 0.61], "volume_per_cation_site_A3": 22.93, "by_element": {"Zn": {"coordination": 3.8, "bond_A": 1.968, "bader_charge_e": 1.23}, "O": {"coordination": 4.0, "bond_A": 1.967, "bader_charge_e": -1.29}}}, "r²SCAN": {"a_A": 3.216, "c_A": 5.169}, "PBEsol": {"a_A": 3.209, "c_A": 5.17}, "LDA": {"a_A": 3.167, "c_A": 5.107}, "gap_eV": {"r²SCAN+rVV10": 1.96, "r²SCAN": 1.94, "PBEsol": 1.56, "LDA": 1.63, "HSE06": 2.78}, "lowest_sites_found": [{"what": "anion vacancy", "bonded_sites": ["Zn", "Zn", "Zn", "Zn"], "nearest_vacancy_A": 5.2}, {"what": "anion vacancy", "bonded_sites": ["Zn", "Zn", "Zn", "Zn"], "nearest_vacancy_A": 5.2}]}, "layered hexagonal (held flat)": {"r²SCAN+rVV10": {"a_A": 3.384, "c_A": 4.461, "c_over_a": 1.318, "mean_u": 0.5, "least_and_most_buckling_of_a_column_A": [0.0, 0.0], "volume_per_cation_site_A3": 22.13, "by_element": {"Zn": {"coordination": 4.2, "bond_A": 2.022, "bader_charge_e": 1.25}, "O": {"coordination": 4.4, "bond_A": 2.02, "bader_charge_e": -1.31}}}, "r²SCAN": {"a_A": 3.392, "c_A": 4.494}, "PBEsol": {"a_A": 3.384, "c_A": 4.506}, "LDA": {"a_A": 3.344, "c_A": 4.441}, "gap_eV": {"r²SCAN+rVV10": 1.58, "r²SCAN": 1.34, "PBEsol": 1.01, "LDA": 1.11, "HSE06": 2.38}, "last_filled_and_first_empty_levels'_shifts_from_the_wurtzite_phase_eV": {"HSE06": [0.53, 0.13]}}, "rock salt": {"search": "The last vacancy had 10 distinct sites, and r²SCAN+rVV10 refined 6.", "r²SCAN+rVV10": {"a_A": 4.249, "volume_per_cation_site_A3": 19.17, "by_element": {"Zn": {"coordination": 5.7, "bond_A": 2.127, "bader_charge_e": 1.28}, "O": {"coordination": 6.0, "bond_A": 2.126, "bader_charge_e": -1.33}}}, "r²SCAN": {"a_A": 4.262}, "PBEsol": {"a_A": 4.259}, "LDA": {"a_A": 4.207}, "gap_eV": {"r²SCAN+rVV10": 0.67, "r²SCAN": 0.64, "PBEsol": 0.28, "LDA": 0.46, "HSE06": 1.2}, "last_filled_and_first_empty_levels'_shifts_from_the_wurtzite_phase_eV": {"HSE06": [1.69, 0.11]}, "lowest_sites_found": [{"what": "anion vacancy", "bonded_sites": ["Zn", "Zn", "Zn", "Zn", "Zn", "Zn"], "nearest_vacancy_A": 3.0}, {"what": "anion vacancy", "bonded_sites": ["Zn", "Zn", "Zn", "Zn", "Zn", "Zn"], "nearest_vacancy_A": 3.0}]}, "zinc blende": {"search": "The last vacancy had 12 distinct sites, and r²SCAN+rVV10 refined 6.", "r²SCAN+rVV10": {"a_A": 4.51, "volume_per_cation_site_A3": 22.94, "by_element": {"Zn": {"coordination": 3.8, "bond_A": 1.966, "bader_charge_e": 1.23}, "O": {"coordination": 4.0, "bond_A": 1.965, "bader_charge_e": -1.28}}}, "r²SCAN": {"a_A": 4.525}, "PBEsol": {"a_A": 4.519}, "LDA": {"a_A": 4.461}, "gap_eV": {"r²SCAN+rVV10": 1.5, "r²SCAN": 1.47, "PBEsol": 1.13, "LDA": 1.27, "HSE06": 2.24}, "last_filled_and_first_empty_levels'_shifts_from_the_wurtzite_phase_eV": {"HSE06": [0.24, -0.3]}, "lowest_sites_found": [{"what": "anion vacancy", "bonded_sites": ["Zn", "Zn", "Zn", "Zn"], "nearest_vacancy_A": 3.2}, {"what": "anion vacancy", "bonded_sites": ["Zn", "Zn", "Zn", "Zn"], "nearest_vacancy_A": 3.2}]}}, "r²SCAN+rVV10_structure_of_the_wurtzite_phase": {"cell_A": [[9.618, 0.0, 0.0], [0.0, 11.106, 0.0], [0.0, 0.0, 10.303]], "fractional_positions": {"Zn": "0.0002 0.0001 0.0296; 0.1636 0.2466 0.9989; 0.0001 0.1418 0.2460; 0.1645 0.4116 0.2491; 0.0002 0.0001 0.5295; 0.1636 0.2466 0.4989; 0.0001 0.1417 0.7461; 0.1644 0.4116 0.7491; 0.9999 0.5001 0.9993; 0.1653 0.7543 0.9989; 0.0000 0.6679 0.2490; 0.1450 0.9292 0.2464; 0.9999 0.5001 0.4993; 0.1652 0.7543 0.4989; 0.0000 0.6679 0.7491; 0.1450 0.9292 0.7465; 0.3311 0.9987 0.9989; 0.4999 0.2511 0.9993; 0.3328 0.1657 0.2492; 0.4998 0.4196 0.2493; 0.3311 0.9988 0.4989; 0.4999 0.2510 0.4993; 0.3328 0.1657 0.7493; 0.4998 0.4195 0.7493; 0.3312 0.5006 0.9995; 0.5002 0.7495 0.9992; 0.3292 0.6702 0.2487; 0.5002 0.9172 0.2486; 0.3312 0.5007 0.4996; 0.5000 0.7495 0.4991; 0.3291 0.6702 0.7487; 0.5001 0.9171 0.7485; 0.6691 0.9989 0.9991; 0.8364 0.2465 0.9988; 0.6672 0.1660 0.2493; 0.8357 0.4115 0.2490; 0.6692 0.9988 0.4990; 0.8363 0.2465 0.4988; 0.6671 0.1659 0.7493; 0.8356 0.4113 0.7490; 0.6687 0.5004 0.9996; 0.8348 0.7542 0.9990; 0.6707 0.6698 0.2488; 0.8548 0.9289 0.2466; 0.6687 0.5004 0.4996; 0.8347 0.7543 0.4990; 0.6707 0.6698 0.7487; 0.8548 0.9289 0.7467", "O": "0.1600 0.2432 0.1908; 0.0000 0.1575 0.4380; 0.1658 0.4140 0.4402; 0.1600 0.2431 0.6909; 0.0000 0.1574 0.9380; 0.1658 0.4139 0.9402; 0.0000 0.5007 0.1902; 0.1636 0.7591 0.1907; 0.9999 0.6670 0.4400; 0.1586 0.9219 0.4386; 0.9999 0.5006 0.6902; 0.1635 0.7591 0.6907; 0.0000 0.6670 0.9400; 0.1586 0.9218 0.9386; 0.3274 0.9972 0.1910; 0.4999 0.2508 0.1907; 0.3335 0.1664 0.4401; 0.4999 0.4186 0.4404; 0.3273 0.9972 0.6910; 0.4999 0.2507 0.6906; 0.3335 0.1664 0.9402; 0.4999 0.4186 0.9403; 0.3299 0.5010 0.1909; 0.5000 0.7493 0.1900; 0.3309 0.6683 0.4401; 0.5002 0.9173 0.4402; 0.3298 0.5010 0.6909; 0.5000 0.7492 0.6900; 0.3310 0.6683 0.9401; 0.5002 0.9173 0.9400; 0.6728 0.9976 0.1912; 0.8402 0.2430 0.1908; 0.6663 0.1665 0.4402; 0.8341 0.4138 0.4402; 0.6728 0.9974 0.6912; 0.8402 0.2428 0.6908; 0.6663 0.1665 0.9402; 0.8341 0.4138 0.9401; 0.6701 0.5005 0.1909; 0.8362 0.7588 0.1908; 0.6690 0.6681 0.4401; 0.8417 0.9219 0.4387; 0.6701 0.5005 0.6909; 0.8362 0.7588 0.6908; 0.6691 0.6681 0.9400; 0.8415 0.9219 0.9387"}}, "run_times": ["one phase's search with PET-MAD, and its r²SCAN+rVV10 relaxations in our DFT code, 3 runs (96 atoms): 55 to 68 s each on 4 vCPUs (AMD EPYC).", "r²SCAN+rVV10 single points in our DFT code with a vacancy on each distinct site, and relaxations with steps from PET-MAD, 6 runs (94 to 95 atoms): 81 to 1,294 s each on 8 vCPUs (AMD EPYC, Intel Xeon).", "one route's r²SCAN+rVV10 relaxations and elastic bands in our DFT code, with starts and steps from PET-MAD (94 atoms): 1,354 s on 8 vCPUs (AMD EPYC 9755).", "r²SCAN+rVV10 single points in our DFT code, with a search for lower electronic states and Bader charges (94 atoms): 555 s on 8 vCPUs (Intel Xeon).", "the phases, bands and saddle relaxed again in r²SCAN, in our DFT code, with steps from PET-MAD (94 atoms): 752 s on 8 vCPUs (Intel Xeon).", "r²SCAN single points in our DFT code, with a search for lower electronic states (94 atoms): 243 s on 8 vCPUs (AMD EPYC).", "the phases, bands and saddle relaxed again in PBEsol, in our DFT code, with steps from PET-MAD (94 atoms): 515 s on 8 vCPUs (Intel Xeon).", "PBEsol single points in our DFT code, with a search for lower electronic states (94 atoms): 251 s on 8 vCPUs (Intel Xeon).", "the phases, bands and saddle relaxed again in LDA, in our DFT code, with steps from PET-MAD (94 atoms): 287 s on 8 vCPUs (AMD EPYC).", "LDA single points in our DFT code, with a search for lower electronic states (94 atoms): 430 s on 8 vCPUs (Intel Xeon).", "HSE06 single points in our DFT code, with a search for lower electronic states (94 atoms): 2,142 s on 16 vCPUs (Intel Xeon)."]}